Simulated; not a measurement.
{"formula": "Pt2MnAl", "space_group": "P4/mmm", "property": "orbital make-up of the electronic states", "method": {"name": "r²SCAN, with Löwdin's projections of the states", "program": "our DFT code", "known_error": "In our tests on 61 crystals, our DFT code and VASP agreed within 0.05 eV on a centre and 1 point on a share nine times in ten, but another choice of orbitals often changes a share by 10 to 60% of itself, and typically moves a centre by 0.1 eV, or by 0.3 for an early metal's d and 0.7 for a metal's p."}, "notes": ["Our DFT code projects the states on free atoms' orbitals, made orthogonal by Löwdin's method, and our own script averages over energy, so counts and shares are approximate.", "A shell's centre is the mean energy of the middle 80% of its filled states, over all its element's atoms, and its marks are the means around their 10% and 90% points. Its count includes its share of the bonds, so a formally empty shell has one too.", "Energies are from the Fermi level, and states are counted down to −12 eV, or −17 for Al 3p. A shell may have gaps between its marks, so its centre is a mean and needn't be a level. Weight in a distant band can pull a mark far out, and the centre too.", "Densities of states are of both spins, and are converged to about 5%, except beside narrow peaks and in dips. Those at the Fermi level are averaged over about 0.1 eV, so beside a steep edge they take in its tail.", "The rest of the states lies in shells that aren't named, such as most elements' outer s, or in no orbital, as between the atoms. Most metals' empty p shells aren't projected on, so their neighbours' counts and shares take in part of that weight.", "These states are calculated without spin–orbit coupling, which would split Pt 5d.", "The remaining notes are on the crystal's structure and ground state.", "r²SCAN can give a metal moments that are too large, or that the real one lacks, and can choose the wrong order."], "structure": {"cell": {"a": 2.845, "c": 7.172}, "sites": [["Pt", "2g", 0, 0, 0.2649], ["Mn", "1c", 0.5, 0.5, 0], ["Al", "1d", 0.5, 0.5, 0.5]], "relaxed_in": "r²SCAN", "starting_structure": "a calculated one from the Alexandria database"}, "values": {"filled_shells": {"Pt 5d": {"electrons_per_atom": 9.1, "centre_eV": -4.38, "lower_mark_eV": -6.5, "upper_mark_eV": -2.3}, "Mn 3d": {"electrons_per_atom": 5.5, "centre_eV": -3.63, "lower_mark_eV": -5.6, "upper_mark_eV": -1.8}, "Al 3p": {"electrons_per_atom": 2.3, "centre_eV": -5.36, "lower_mark_eV": -9.2, "upper_mark_eV": -1.2}}, "states_at_the_fermi_level_per_eV_per_atom": 0.2, "mean_states_per_eV_per_atom_in_ranges_from_the_fermi_level": {"−1.5 to 0 eV": 0.26, "−0.3 to 0 eV": 0.19, "0 to 0.3 eV": 0.21, "0 to 1.5 eV": 0.56}, "shares_at_the_fermi_level_percent": {"Pt 5d": 33, "Al 3p": 23, "Mn 3d": 19, "the rest": 24}, "states_at_the_fermi_level_per_eV_per_atom_of_its_element": {"Pt 5d": 0.13, "Mn 3d": 0.15, "Al 3p": 0.19}}, "ground_state": {"method": "r²SCAN", "program": "our DFT code", "energy_above_hull_meV_per_atom": 4, "magnetic_order": "antiferromagnetic"}, "notes_on_the_results": {"notes": ["Within 1.5 eV of the Fermi level the density of states, per eV and atom and averaged over about 0.1 eV, is highest (0.90) at +1.05 eV. Within 1.5 eV of the Fermi level it is lowest (0.16) at −0.40 eV."]}, "run_times": {"this_property": ["Our DFT code, r²SCAN single point with density of states (8 atoms, 9×9×9 k-mesh, 17×17×17 k-mesh for the density of states, spin-polarised): 23 s on 16 vCPUs (AMD EPYC)."]}}